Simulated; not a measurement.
{"formula": "SrBiGaO4", "space_group": "Cmcm", "property": "refractive index and optical absorption", "method": {"name": "r²SCAN by independent particles, moved to HSE06's gap, without excitons, local fields, phonons or spin–orbit coupling", "program": "dft", "known_error": "In our tests on 54 crystals with direct gaps over 1.2 eV, it missed the refractive index measured below the gap by 3% on average, while Abbe numbers were about a quarter too high, and absorption near the edge was often only half the measured."}, "notes": ["If p, d or f levels of Bi form a band edge, spin–orbit coupling mixes them, which can brighten a weak or forbidden transition, though not one that parity forbids.", "The onsets share the error of HSE06's gap. In our tests on 56 compounds of Tl, Pb or Bi, HSE06 without spin–orbit coupling missed the measured gap by 0.5 eV on average, and was usually too wide.", "Coordinates of k are in the reciprocal axes of the conventional cell.", "The remaining notes are on the crystal's structure and ground state.", "With spin–orbit coupling a gap in r²SCAN is usually too narrow, so it needn't be nearer the real one than the gap without."], "caution": "Some of these results are doubtful; see the notes after them.", "values": {"refractive_index_at_long_wavelengths": 2.03, "electronic_permittivity": 4.14, "refractive_index_at_589_nm": 2.11, "refractive_index_at_589_nm_by_polarisation": {"along a": 2.02, "along b": 2.1, "along c": 2.2}, "birefringence_at_long_wavelengths": 0.153, "birefringence_at_589_nm": 0.175, "abbe_number": 18, "onset_of_direct_absorption_at_1_per_μm_eV": 3.8, "onset_above_band_gap_eV": 0.86, "onset_of_direct_absorption_at_10_per_μm_eV": 3.85, "direct_absorption_at_589_nm_per_μm": 0, "efficiency_of_an_ideal_solar_cell_0.5_μm_thick_by_direct_absorption_percent": 0.2}, "structure": {"cell": {"a": 6.179, "b": 9.577, "c": 7.538}, "sites": [["Sr", "4a", 0, 0, 0], ["Bi", "4c", 0, 0.3252, 0.25], ["Ga", "4c", 0, 0.6396, 0.25], ["O", "8f", 0, 0.2622, 0.5464], ["O", "8g", 0.2205, 0.4983, 0.25]], "relaxed_in": "r²SCAN", "starting_structure": "a calculated one from the Alexandria database"}, "ground_state": {"method": "r²SCAN", "program": "dft", "energy_above_hull_meV_per_atom": 106, "magnetic_order": "none"}, "notes_on_the_results": {"notes": ["Every transition is moved up by 0.82 eV, which makes the least direct gap 3.57 eV, as in HSE06. The band gap in HSE06 is 2.95 eV, and without phonons nothing is absorbed between the two.", "The transition across r²SCAN's least direct gap, at the zone-boundary point k = (0, 1, 0), is forbidden or nearly so: its Kane energy 2|p|²/m is under 0.01 eV. The first transition at that point whose mean Kane energy is 1 eV or more lies 1.10 eV higher.", "The polarisations' onsets lie close together: their spread, from where one reaches 1 per μm to where all do, is 0.01 eV.", "Up to 11 eV, the mean ε₂, smoothed by 0.1 eV, has peaks of 4.1 at 6.3 eV, 4.5 at 7.4 eV and 3.1 at 9.6 eV.", "Sunlight (AM1.5G) offers 2.2 mA/cm² above the band gap of 2.95 eV, of which a film 500 nm thick on a mirror, with no reflection at its front, absorbs 0.1 by direct transitions. With only the radiative loss of a perfect absorber with that gap, a film's efficiency would be 0.2%. With so indirect a gap a real film also absorbs with a phonon's help, as silicon does, and could be far more efficient.", "Spin–orbit coupling, which is left out, narrows the least direct gap by 0.52 eV, and may move the onsets by as much. A solar cell's efficiency could be far from this one.", "The remaining notes are on the crystal's structure and ground state.", "Without spin–orbit coupling, a wide gap in r²SCAN of an oxide of Bi is typically within about 10% of the measured edge of absorption."]}, "run_times": {"this_property": ["HSE06 single point with band energies (14 atoms, 48 k-points, bands at 4 k-points): 21 s on 16 vCPUs (AMD EPYC).", "r²SCAN single point with independent-particle optics (14 atoms, 96 k-points, 48-point k-mesh for the optics, 119 bands, k·p interpolation between the k-points): 59 s on 4 vCPUs (AMD EPYC).", "r²SCAN single point with independent-particle optics (14 atoms, 96 k-points, 1 k-point for the optics, 34 empty bands): 19 s on 4 vCPUs (AMD EPYC).", "Together these used 11 vCPU-minutes."]}}